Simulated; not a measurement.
{"formula": "Ga4Sb3As", "space_group": "I-42m", "property": "point defect", "of": {"defect": "interstitial H"}, "method": {"name": "HSE06 supercell at one k-point, with the atoms held where r²SCAN+rVV10 left them after a search in PBEsol, and corrected for its size", "program": "VASP 6.6.1, with our DFT code for the band gap and the permittivities, our DFT code for the step to the valence-band top, and pydefect 0.10.1 for the correction", "known_error": "Hydrogen's levels were 0.09 eV from measured ones on average in eight semiconductors. Any check of this hybrid's levels against measurement, here or in the notes, used r²SCAN's step from the supercell's highest filled level to the valence-band top. None was repeated with the hybrid's own step, which is used here. That step is calculated in our DFT code, and is taken to be the same in VASP."}, "notes": ["Only its likeliest places were calculated, so a lower one may have been missed. Only the nearest neighbours are listed, so longer bonds may be left out.", "The remaining notes are on the crystal's structure and ground state.", "Without spin–orbit coupling, a narrow gap in r²SCAN+rVV10 of a compound of Sb, Te, Hg or Tl can be too wide as well as too narrow.", "With spin–orbit coupling a gap in r²SCAN+rVV10 is usually too narrow, so it needn't be nearer the real one than the gap without."], "caution": "Some of these results are doubtful; see the notes after them.", "values": {"host_band_gap_eV": 0.87, "stable_charges": [1, -1], "transition_levels": [{"charges": "+1/-1", "above_valence_band_eV": 0.59, "below_conduction_band_eV": 0.28}]}, "structure": {"cell": {"a": 5.991, "c": 11.97}, "sites": [["Ga", "8i", 0.2371, 0.2371, 0.3794], ["Sb", "2a", 0, 0, 0], ["Sb", "4d", 0, 0.5, 0.25], ["As", "2b", 0, 0, 0.5]], "relaxed_in": "r²SCAN+rVV10", "starting_structure": "a calculated one from the Open Quantum Materials Database"}, "ground_state": {"method": "r²SCAN+rVV10", "program": "our DFT code", "energy_above_hull_meV_per_atom": 15, "magnetic_order": "none"}, "notes_on_the_results": {"notes": ["Charges from +1 to −1 were calculated, in a supercell of 48 atoms whose images lie 11.2 Å apart. There, at one mean-value k-point, away from Γ, VASP relaxed twelve defect structures with PBEsol, and then, with r²SCAN+rVV10, the best at each charge that the defect held. A relaxation stops, often at its first step in the second functional, once it is predicted to gain under 4 meV more in the first or 8 meV in the second, and that gain is counted. One that runs out of steps may have up to 50 meV left. The size correction (after Kumagai and Oba) uses a static permittivity of 14.6, from our DFT code's perturbation theory with r²SCAN. That functional gives this crystal a direct gap of only 0.52 eV, so the permittivity is a rough one, from a coarse k-mesh that avoids the points of high symmetry.", "VASP then ran HSE06 on four of the defect's structures and on the perfect cell, with the atoms held. Those are the states that were stable in r²SCAN or might become so, and the hybrid hasn't tested any other charge. The valence-band top is the perfect cell's highest level, moved by HSE06's own step from its k-point to the true top, and the gap of 0.9 eV is HSE06's by our DFT code. These values leave out spin–orbit coupling, which narrows the ground state's gap by 0.19 eV. The step from the perfect cell's highest filled level to the valence-band top is 0.24 eV, by two HSE06 runs in our DFT code on r²SCAN+rVV10's structures: the perfect supercell at its one k-point, and the crystal's own cell on a k-mesh. Having only one k-point shifts that level, usually downwards through the exact exchange, and counting the step from it cancels that error.", "As the Fermi level rises through the gap, the defect's charge goes from +1 to −1. (+1/−1) lies 0.59 eV above the valence-band top and 0.28 eV below the conduction-band bottom. It takes more than one electron at once (negative U), and there the charge 0 lies 0.28 eV higher by a hydrogen-like estimate.", "Counting from the valence-band top, the study from r²SCAN+rVV10's energies, in the same gap, has (+1/−1) at 0.45 eV.", "At a charge of +1, it has 1 As at 1.52 Å. At a charge of −1, it has 1 Ga at 1.62 Å, and one Ga atom has moved 0.8 Å towards it."]}, "run_times": {"this_property": ["Our DFT code, r²SCAN single point, 2 runs (8 atoms): 8 s (75 k-points) and 8 s (200 k-points) on 4 vCPUs (Intel Xeon 6975P-C).", "Our DFT code, r²SCAN single point with band energies, 3 runs (8 atoms): from 7 s (147 k-points, bands at 3 k-points) to 19 s (147 k-points, bands at 70 k-points) on 4 vCPUs, summing to 34 s.", "Our DFT code, HSE06 single point with band energies (8 atoms, 75 k-points, bands at 1 k-point): 43 s on 16 vCPUs (AMD EPYC).", "Our DFT code, r²SCAN DFPT permittivity and Born charges with their ground state (8 atoms, 75 k-points): 12 min on 4 vCPUs (AMD EPYC).", "Our DFT code, r²SCAN DFPT Γ-point phonons with their ground state (8 atoms, 75 k-points): 5.8 min on 16 vCPUs (AMD EPYC).", "pydefect, finite-size charge corrections, 18 runs: 2 to 3 s each on 4 vCPUs, summing to 40 s.", "Our DFT code, HSE06 single point of the perfect supercell for the step to the valence-band top (48 atoms, 1 k-point): 10 s on 16 vCPUs (Intel Xeon).", "Our DFT code, HSE06 single point with band edges for the step to the valence-band top (8 atoms, 125 k-points): 8 s on 16 vCPUs (Intel Xeon).", "Its runs, timed or not, include those on the perfect crystal, and the semilocal search for the defect's structures."]}}